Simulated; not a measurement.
{"formula": "CuP2TeO8", "space_group": "P2_1/m", "property": "electronic permittivity and Born charges", "method": {"name": "HSE06 perturbation theory, with the ions held, on the structure from r²SCAN, in its magnetic order and averaged over that order's domains", "program": "dft", "known_error": "In our tests of HSE06 on 15 magnetic insulators, beside four in which it gave no value or didn't finish, the electronic permittivity was typically 6% from the measured one, and no crystal's mean error was much over 10%, except in two compounds of Eu, whose values were 20 and 51% too high."}, "notes": ["The indices and the reflectance, at normal incidence, hold well below the gap and above the vibrations, and the polarisability is by Clausius and Mossotti's relation. A single permittivity is a mean over directions, and the single index and the reflectance follow from the mean electronic permittivity. The principal indices are listed lowest first, and the birefringence is their spread.", "Tensors have x along a and y in the plane of a and b, and a Born tensor is that of the atom at its site's listed position, with a row for each direction of the field. An element's sites are numbered in the structure's order.", "The values leave out spin–orbit coupling.", "The remaining notes are on the crystal's structure and ground state.", "r²SCAN binds monovalent Cu in oxides too weakly against divalent Cu and the metal, by about 0.1 eV for each Cu atom in our test against measurement. So it makes Cu₂O unstable against CuO and Cu, though the real one is stable.", "r²SCAN can choose the wrong magnetic order, or give one to a crystal that really has none."], "caution": "Some of these results are doubtful; see the notes after them.", "values": {"electronic_permittivity": 3.32, "refractive_index": 1.82, "principal_refractive_indices": [1.692, 1.878, 1.89], "birefringence": 0.198, "reflectance_below_the_gap": 0.085, "electronic_polarisability_Å3_per_formula_unit": 15.8, "electronic_permittivity_tensor": [[3.12, 0, 0.32], [0, 3.57, 0], [0.32, 0, 3.26]], "born_charges_e": [{"site": "Cu", "mean": 2.32, "tensor": [[1.62, 0, 0.45], [0, 2.9, 0], [0.57, 0, 2.45]]}, {"site": "P1", "mean": 4.06, "tensor": [[3.41, 0, 0.98], [0, 4.88, 0], [0.14, 0, 3.89]]}, {"site": "P2", "mean": 3.86, "tensor": [[3.95, 0, 0.86], [0, 3.14, 0], [-0.68, 0, 4.48]]}, {"site": "Te", "mean": 5.06, "tensor": [[5.06, 0, 0.57], [0, 6.27, 0], [1.4, 0, 3.85]]}, {"site": "O1", "mean": -1.73, "tensor": [[-2.63, 0, 0.81], [0, -0.89, 0], [1.29, 0, -1.68]]}, {"site": "O2", "mean": -1.73, "tensor": [[-2.21, 0, -0.42], [0, -1.17, 0], [-0.35, 0, -1.8]]}, {"site": "O3", "mean": -1.97, "tensor": [[-2.06, 0, -1.23], [0, -1.12, 0], [-1.24, 0, -2.74]]}, {"site": "O4", "mean": -1.79, "tensor": [[-1.15, 0, -0.68], [0, -1.01, 0], [-0.27, 0, -3.22]]}, {"site": "O5", "mean": -1.91, "tensor": [[-1.75, 0.14, -0.76], [-0.03, -2.47, 0.18], [-0.56, 0.1, -1.52]]}, {"site": "O6", "mean": -2.13, "tensor": [[-1.25, -0.03, 0.1], [-0.06, -4.03, 0.67], [0.13, 0.54, -1.1]]}]}, "structure": {"cell": {"a": 4.957, "b": 6.39, "c": 9.831, "beta": 102.72}, "sites": [["Cu", "2e", 0.2164, 0.25, 0.1954], ["P", "2e", 0.7395, 0.25, 0.4017], ["P", "2e", 0.8597, 0.25, 0.8828], ["Te", "2e", 0.2646, 0.25, 0.6693], ["O", "2e", 0.1574, 0.25, 0.8431], ["O", "2e", 0.4282, 0.25, 0.386], ["O", "2e", 0.8658, 0.25, 0.5611], ["O", "2e", 0.9226, 0.25, 0.0394], ["O", "4f", 0.3066, 0.5586, 0.1837], ["O", "4f", 0.1529, 0.5629, 0.6688]], "relaxed_in": "r²SCAN", "starting_structure": "a calculated one from the Materials Project"}, "ground_state": {"method": "r²SCAN", "program": "dft", "energy_above_hull_meV_per_atom": 22, "magnetic_order": "antiferromagnetic"}, "notes_on_the_results": {"notes": ["The structure's stability wasn't tested in HSE06. In r²SCAN a vibration at Γ is imaginary, at 51i cm⁻¹.", "The remaining notes are on the crystal's structure and ground state.", "The crystal's relaxation moved far from the starting structure.", "Without a U, the gap in r²SCAN of a compound with moments on an open d shell can be several times too narrow."]}, "run_times": {"this_property": ["HSE06 single point (48 atoms, 8 k-points, spin-polarised): 52 s on 16 vCPUs (AMD EPYC).", "HSE06 DFPT permittivity and Born charges with their ground state (48 atoms, 8 k-points, further k-points of its own for the field's response, spin-polarised): 33 min on 32 vCPUs (Intel Xeon).", "Together these used 18 vCPU-hours."]}}